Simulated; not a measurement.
{"formula": "LaEu3Si4", "space_group": "Pmm2", "property": "electric field gradients and quadrupole couplings", "method": {"name": "r²SCAN", "program": "dft", "known_error": "In our tests on 74 crystals, none a known magnet or with a U, 83 quadrupole couplings lay typically 10% from the measured ones, but small ones can be far off, and in four salts with nearly degenerate d orbitals Fe's Mössbauer splittings were mostly 1.6 to 3 times too large."}, "notes": ["The gradients are for atoms at rest. Vzz is the tensor's principal value of largest size. A coupling is the size of eQVzz/h, for the isotope's tabulated quadrupole moment Q (Stone, IAEA, INDC(NDS)-0833, 2021). A site's number counts its element's sites in the structure's order.", "Spin–orbit coupling is left out, which can move the gradients at and beside Eu. In our tests it moved some heavy elements' by next to nothing, and Bi's in Bi₂Se₃ by over half.", "We haven't compared a gradient at Eu with measurement, so the known error doesn't cover it.", "The gradients are those of the magnetic state, whose order, uneven filling of the orbitals or slight distortion can give a site a gradient or an asymmetry that the structure's symmetry forbids. Where it makes a site's atoms differ, the largest is given. An NQR line leaves out the hyperfine field of that order, which would split it.", "The remaining notes are on the crystal's structure and ground state.", "r²SCAN puts Eu's filled 4f levels too high, which narrows the gap of a compound of divalent Eu or closes it, and its volume can be 5% too small.", "r²SCAN can choose the wrong magnetic order in a metal."], "caution": "Some of these results are doubtful; see the notes after them.", "structure": {"cell": {"a": 3.958, "b": 4.577, "c": 11.119}, "sites": [["La", "1a", 0, 0, 0], ["Eu", "1b", 0, 0.5, 0.5002], ["Eu", "1c", 0.5, 0, 0.2871], ["Eu", "1d", 0.5, 0.5, 0.781], ["Si", "1a", 0, 0, 0.7079], ["Si", "1b", 0, 0.5, 0.2076], ["Si", "1c", 0.5, 0, 0.5766], ["Si", "1d", 0.5, 0.5, 0.0771]], "relaxed_in": "r²SCAN", "starting_structure": "a guess, made by putting other elements into another crystal's structure, and relaxing or resizing it with learned potentials"}, "values": {"sites": {"La": {"Vzz_1e21_V_per_m2": -1.68, "asymmetry": 0.31, "Vzz_axis": "along a", "isotope": "139La", "quadrupole_coupling_size_MHz": 8.35, "highest_NQR_line_MHz": 1.77}, "Eu1": {"Vzz_1e21_V_per_m2": -3.25, "asymmetry": 0.53, "isotope": "151Eu", "quadrupole_coupling_size_MHz": 70.9, "highest_NQR_line_MHz": 20.3}, "Eu2": {"Vzz_1e21_V_per_m2": 1.49, "asymmetry": 0.81, "isotope": "151Eu", "quadrupole_coupling_size_MHz": 32.4, "highest_NQR_line_MHz": 8.84}, "Eu3": {"Vzz_1e21_V_per_m2": -4.2, "asymmetry": 0.77, "isotope": "151Eu", "quadrupole_coupling_size_MHz": 91.7, "highest_NQR_line_MHz": 25.2}, "Si1": {"Vzz_1e21_V_per_m2": -2.8, "asymmetry": 0.97}, "Si2": {"Vzz_1e21_V_per_m2": -3.17, "asymmetry": 0.98}, "Si3": {"Vzz_1e21_V_per_m2": -2.99, "asymmetry": 0.94}, "Si4": {"Vzz_1e21_V_per_m2": -2.77, "asymmetry": 0.74}}}, "ground_state": {"method": "r²SCAN", "program": "dft", "energy_above_hull_meV_per_atom": 0, "magnetic_order": "ferromagnetic"}, "notes_on_the_results": {"notes": ["At Eu1, Eu2, Eu3, Si1, Si2, Si3 and Si4, a coarser mesh of k-points may change the gradient by up to a quarter, or by 0.04 × 10²¹ V/m² where it is small.", "Where the asymmetry is near 1, Vzz's sign and axis say little."]}, "run_times": {"this_property": ["r²SCAN single point with electric field gradients, 2 runs (8 atoms, spin-polarised): 2.1 min (880 k-points) and 2.7 min (1,950 k-points) on 16 vCPUs."]}}